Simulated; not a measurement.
{"formula": "HgTiVI6", "space_group": "P312", "property": "refractive index and optical absorption", "method": {"name": "r²SCAN+U+rVV10 by independent particles, moved to HSE06's gap, without excitons, local fields, phonons or spin–orbit coupling", "program": "dft", "known_error": "We have no test on magnets, and in our tests on 54 other crystals with direct gaps over 1.2 eV, it missed the refractive index measured below the gap by 3% on average."}, "notes": ["HSE06 can hold up moments and open a false gap in a compound that is really a metal, as many with one d electron or a mixed valence are.", "The onsets share the error of HSE06's gap. In our tests on 44 magnetic insulators of 3d metals, HSE06 missed the measured gap, mostly an edge of absorption, by 0.7 eV on average, and was usually too wide.", "The remaining notes are on the crystal's structure and ground state.", "In our tests on five chlorides and bromides, the gap in r²SCAN with a U was up to 1.5 eV too narrow.", "r²SCAN+U+rVV10 can choose the wrong magnetic order, or give one to a crystal that really has none."], "caution": "Some of these results are doubtful; see the notes after them.", "values": {"refractive_index_at_long_wavelengths": 2.71, "electronic_permittivity": 7.36, "refractive_index_at_589_nm": 2.98, "refractive_index_at_589_nm_by_polarisation": {"across c": 3.05, "along c": 2.84}, "birefringence_at_long_wavelengths": 0.056, "birefringence_at_589_nm": 0.201, "abbe_number": null, "onset_of_direct_absorption_at_1_per_μm_eV": 1.0, "onset_above_band_gap_eV": 0.44, "onset_of_direct_absorption_at_10_per_μm_eV": 1.12, "direct_absorption_at_589_nm_per_μm": 12, "efficiency_of_an_ideal_solar_cell_0.5_μm_thick_by_direct_absorption_percent": 13.8}, "structure": {"cell": {"a": 7.141, "c": 8.037}, "sites": [["Hg", "1a", 0, 0, 0], ["Ti", "1d", "1/3", "2/3", 0.5], ["V", "1f", "2/3", "1/3", 0.5], ["I", "6l", 0.0074, 0.3654, 0.2987]], "relaxed_in": "r²SCAN+U+rVV10 (U = 1.4 eV on Ti and 1 eV on V)", "starting_structure": "a calculated one from the Alexandria database"}, "ground_state": {"method": "r²SCAN+U+rVV10", "program": "dft", "energy_above_hull_meV_per_atom": 146, "magnetic_order": "ferromagnetic", "kind_of_order_is_decided_in_this_method": false}, "notes_on_the_results": {"notes": ["Every transition is moved up by 0.35 eV, which makes the least direct gap 0.68 eV, as in HSE06. The band gap in HSE06 is 0.56 eV, and without phonons nothing is absorbed between the two.", "The transition across r²SCAN+U+rVV10's least direct gap, at A, is weak: its Kane energy 2|p|²/m is 0.03 eV, as a mean over polarisations (0.04 across c and 0.00 along c). That is summed over the 2 transitions within about 0.03 eV of the lowest. The first transition at that point whose mean Kane energy is 1 eV or more lies 1.33 eV higher.", "Direct absorption that is under 1 per μm, but can still matter in a thick piece, begins at the least direct gap of 0.68 eV.", "The polarisations' onsets lie close together: their spread, from where one reaches 1 per μm to where all do, is 0.08 eV.", "Up to 8 eV, the mean ε₂, smoothed by 0.1 eV, has 5 peaks, of which the lowest in energy and the most prominent are 5.8 at 1.2 eV, 5.0 at 2.4 eV, 4.3 at 3.3 eV and 5.2 at 5.6 eV.", "Light of 589 nm lies above the direct gap, so the index there is the real part of a complex one, which we haven't tested and which can change fast with the wavelength. The mean index rises by 0.1397 from 656 to 486 nm, for an Abbe number of 14.1, which doesn't count, since the crystal absorbs at or near those wavelengths.", "Sunlight (AM1.5G) offers 64.1 mA/cm² above the band gap of 0.56 eV, of which a film 500 nm thick on a mirror, with no reflection at its front, absorbs 51.2 by direct transitions. With only the radiative loss of a perfect absorber with that gap, a film's efficiency would be 13.8%. That is as uncertain as the absorption near the edge.", "The shift exceeds the gap that it corrects, so the strength of the absorption near the edge is uncertain. Where that absorption is strong, the index is uncertain too, even at long wavelengths. In a magnet one shift for all transitions is crude, and those within an ion's own shell, which colour many such crystals, are missing. If p, d or f levels of Hg and I form a band edge, spin–orbit coupling mixes them, which can brighten a weak or forbidden transition, though not one that parity forbids.", "The remaining notes are on the crystal's structure and ground state.", "The crystal's relaxation began in space group C2 with 9 atoms in the primitive cell, and ended within 0.03 Å of the higher symmetry of space group P312.", "The crystal's strongest bonds, judged by their lengths, formed layers before its relaxation, and now form a three-dimensional network.", "The magnetic order is undecided, since the lowest states are too close to rank with confidence.", "The gap depends on the order: in r²SCAN+U+rVV10 and on the same k-points, another state, with opposed spins and no net moment, has a gap that is 0.08 eV wider."]}, "run_times": {"this_property": ["HSE06 single point with band energies, 2 runs (9 atoms, 3×3×3 k-mesh, bands at 3 k-points, spin-polarised): 65 s to 1.7 min each on 16 vCPUs (Intel Xeon).", "PBEsol+U single point (9 atoms, 2×2×2 k-mesh, spin-polarised): 14 s on 4 vCPUs (Intel Xeon).", "HSE06 single point (9 atoms, 3×3×3 k-mesh, spin-polarised): 29 s on 16 vCPUs (Intel Xeon).", "r²SCAN+U+rVV10 single point with independent-particle optics (9 atoms, 192 k-points, 145 bands, k·p interpolation between the k-points, spin-polarised): 1.8 min on 16 vCPUs (Intel Xeon).", "r²SCAN+U+rVV10 single point with independent-particle optics (9 atoms, 192 k-points, 1 k-point for the optics, 23 empty bands, spin-polarised): 1.7 min on 16 vCPUs (Intel Xeon).", "Together these used 1.8 vCPU-hours."]}}